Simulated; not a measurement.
{"formula": "LaNiAl", "space_group": "C2/m", "property": "relaxed structure and formation energy", "method": {"name": "r²SCAN", "program": "dft", "known_error": "On alloys and other crystals with few anions or none in our tests, it missed measured formation enthalpies by 0.05 eV per atom and volumes by 1.5% on average. Its competing phases and elements may have used any of our builds. Put on one zero, their energies agreed within 0.13 meV per atom in nine of ten, but about one magnetic run in fifty ended in another state."}, "notes": ["A learned potential took the relaxation's first steps, and DFT finished it. No distortion of lower symmetry was looked for, except any that an order of spins or orbitals brings, so the crystal may be unstable against one.", "The hull is built from a list of measured and predicted phases of these elements, in the same method. Most of those were relaxed by a learned potential and then loosely by DFT, which in a few left the potential's cell as it was.", "In our tests the cohesive energies of 22 transition metals missed by 0.4 eV per atom on average, and a compound carries its elements' errors in proportion.", "The states at the Fermi level are averaged over about 0.1 eV.", "The formation energy is relative to double hcp La, ferromagnetic fcc Ni and fcc Al."], "values": {"formation_energy_eV_per_atom": -0.532, "energy_above_hull_meV_per_atom": 0, "cohesive_energy_eV_per_atom": 4.59, "band_gap_eV": 0.0, "states_at_fermi_level_per_eV_per_atom": 0.43, "unenhanced_sommerfeld_coefficient_mJ_per_K2_per_mol_of_atoms": 1.02, "density_g_per_cm3": 5.95, "volume_Å3_per_atom": 20.89, "magnetic_order": "none", "dimensions_of_bonding": 3, "is_polar": false, "nearest_neighbours_Å": {"Ni–Al": 2.47, "La–Ni": 2.65}, "neighbours": {"La": "5 Ni (2 at 2.65 to 2.81 and 3 at 3.26 to 3.63 Å, the nearest two 142° apart), 7 Al (2 at 3.29, 2 at 3.31 and 3 at 3.46 Å) and 4 La (1 at 3.59, 2 at 3.81 and 1 at 3.92 Å)", "Ni": "3 Al (2 at 2.47 and 1 at 2.49 Å), 4 La (1 at 2.65, 1 at 2.81 and 2 at 3.26 Å) and 2 Ni at 2.65 Å", "Al": "3 Ni (2 at 2.47 and 1 at 2.49 Å), 1 Al at 3.05 Å and 4 La (2 at 3.29 and 2 at 3.31 Å)"}, "lowest_mixture_of_other_formulas": [{"formula": "LaNi2Al3", "space_group": "Cmcm", "share_of_atoms": 0.636, "formation_energy_eV_per_atom": -0.654, "structure_is_from": "the Materials Project"}, {"formula": "La7Ni3", "space_group": "P6_3mc", "share_of_atoms": 0.303, "formation_energy_eV_per_atom": -0.2, "structure_is_from": "the Materials Project"}, {"formula": "LaNi2Al", "space_group": "R-3m", "share_of_atoms": 0.061, "formation_energy_eV_per_atom": -0.5, "structure_is_from": "Alexandria"}], "energy_above_that_mixture_meV_per_atom": -25}, "measured": ["Measured on LaNiAl (phase not stated): Sommerfeld coefficient 0.633 mJ/(K²·mol of atoms) (heat capacity).", "Measured on LaNiAl (phase not stated): band gap 0 eV (a metal, no gap)."], "structure": {"cell": {"a": 11.401, "b": 4.346, "c": 5.155, "beta": 101.11}, "sites": [["La", "4i", 0.1217, 0, 0.3252], ["Ni", "4i", 0.2019, 0, 0.8755], ["Al", "4i", 0.4029, 0, 0.1668]], "relaxed_in": "r²SCAN", "before_relaxation": {"source": "a calculated one from the Open Quantum Materials Database", "space_group": "C2/m", "cell": {"a": 11.389, "b": 4.337, "c": 5.175, "beta": 100.87}, "sites": [["La", "4i", 0.1218, 0, 0.3217], ["Ni", "4i", 0.2035, 0, 0.8702], ["Al", "4i", 0.404, 0, 0.1721]]}}, "notes_on_the_results": {"notes": ["Another structure of this formula, one built by analogy with a form of LaNiGa, in space group P2_1/c, lies 4 meV per atom above the crystal, which counts as a tie, and its volume is about 2% larger.", "The relaxed crystal is itself among the listed phases, one from OQMD.", "No lower state came from starting with parallel or opposed spins."]}, "run_times": {"relaxation_and_ground_state": ["The learned potential PET-OMat, first guess at the structure, which DFT may not use (6 atoms): 11 s on 4 vCPUs (AMD EPYC).", "r²SCAN single point, 9 runs (6 atoms): from 9 s (270 k-points, light settings) to 24 s (270 k-points, spin-polarised, light settings) on 4 vCPUs (AMD EPYC), summing to 2.2 min.", "r²SCAN single point, 4 runs (12 atoms, spin-polarised, light settings): from 6 s (135 k-points) to 10 s (144 k-points) on 16 vCPUs (AMD EPYC), summing to 33 s.", "r²SCAN relaxation (6 atoms, 360 k-points, 6 steps): 9 s on 16 vCPUs (AMD EPYC).", "r²SCAN single point with band energies (6 atoms, 405 k-points, bands at 530 k-points): 10 s on 16 vCPUs (AMD EPYC).", "Together these used 24 vCPU-minutes."]}}